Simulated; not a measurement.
{"layers_of": "EtCp", "formula": "C7H9", "series": "Only the coverage changes.", "abbreviations": {"EtCp": "ethylcyclopentadienyl, C7H9"}, "face": "Ir(211)", "about": "Part of a network of reactions for the thermal atomic layer deposition of Ir on itself. The slab was cut from the crystal at rev-vdW-DF2's lattice (a = 3.859 Å), and is 8.5 Å thick, with its lowest 50% of atoms held. It has (111) terraces three atoms wide, between (100) steps. In rev-vdW-DF2's tests of this slab with Cl, CO and an adatom, a finer k-mesh than the energies' moved an energy of adsorption by up to 0.008 eV (0.4%), a wider cell (where the site was the same) by 0.009 eV (0.5%), and more held layers by 0.02 eV (1.2%), where the percentages are of those energies' mean size.", "method": "Plane-wave PAW DFT in our DFT code. rev-vdW-DF2 made the structures and vibrations, from starts that learned potentials proposed, and r²SCAN+rVV10, optB88-vdW and RPBE are single points on those structures. optB88-vdW is close kin to rev-vdW-DF2, so their agreement shows little. RPBE has no dispersion, so it binds large fragments too weakly, to the slab and to each other. A star marks what is adsorbed. Energies are electronic, with no zero-point energy unless they say so. PET-MAD ran with D3 dispersion. The slab is Ir72, with its lowest 36 atoms held, in a cell of 1.09 nm² by 27.5 Å, with a dipole correction. Its k-mesh is 2×2 shifted for structures and 3×3 shifted for energies, which are extrapolated from a Gaussian smearing of 0.2 eV. Each energy had a search for lower electronic states. rev-vdW-DF2's also tested for a magnet, and the other methods have spin only where it found one. Each layer is the lowest that was found with every copy whole and touching the slab, and with no atom of the slab over about 1.8 Å from its site. It has to repeat with the cell, so an order that doesn't fit is missed. Copies may not come within bonding distance, of about 1.25 single bonds, except by metal, Si or B atoms, or as bare P. Nothing here tests a layer against breaking up, or against a compound of the film. The cell holds only a few copies, and some counts can't pack evenly in it. So where the binding jumps, and by how much, depends on the cell as well as on the ligand. ", "known_errors": ["Against 9 binding energies of H, O and small molecules on Ru, Rh and Ir, derived from measurements, the mean absolute error was 0.33 eV (29% of the mean size) in rev-vdW-DF2, 0.49 (43%) in r²SCAN+rVV10, 0.33 (29%) in optB88-vdW and 0.29 (25%) in RPBE. In rev-vdW-DF2, all of them were too strong. RPBE's error is mostly that of NH₃ and two alkanes, which it binds too weakly or not at all. In rev-vdW-DF2, 7 differences between them of over 0.2 eV (0.61 on average) were 25% off, and 100% had the right sign. So rev-vdW-DF2 missed our pass mark (0.2 eV and 25%, with differences under 50% off and 85% right in sign). Trends between faces are barely tested. No measured case had a halogen, a precursor or a large ligand, or was on Mo or a compound.", "Against the 7 densest layers seen in vacuum on Ru and Rh, the mean absolute error was 0.10 of a layer (17% of the mean size) in rev-vdW-DF2, 0.14 (23%) in r²SCAN+rVV10, 0.10 (17%) in optB88-vdW and 0.08 (14%) in RPBE. Ours end where one more molecule binds by under 30 kT, partly at assumed temperatures, and Cl's and Br's were 56% and 31% too dense in rev-vdW-DF2, though slow sticking may limit the measured ones. Against 2 measured falls of binding with coverage on Ru, the mean absolute error was 0.18 eV (41% of the mean size) in rev-vdW-DF2, 0.15 (34%) in r²SCAN+rVV10, 0.18 (40%) in optB88-vdW and 0.07 (16%) in RPBE. So rev-vdW-DF2 met our pass mark (20% in the layers, and 0.2 eV and 50% in the falls). No measured case was of a large ligand, or on Mo or a compound.", "For 42 random fragments and faces, a search twice as long from another seed differed by 0.010 eV a copy on average over 216 counts (4% of their mean change with coverage), and 0.24 at worst, where no atom of the slab had moved by over 0.8 Å. Where one had, it was 0.037 eV a copy on average over 69 counts (11% of their mean change with coverage), and 0.23 at worst.", "In 54 random cases with no spin in the narrower cells, VASP's r²SCAN+rVV10 gave the changes in a copy's mean energy with coverage within 0.011 eV of this program's on average (2.4% of their mean size), and 0.05 eV at worst."], "search": "At each count the learned potential PET-MAD began 64 to 96 relaxations, of ordered and random arrangements and of changes to the lowest. Another learned potential also ranked the lowest, with short anneals. DFT relaxed up to 5 of each count, and a lower one may exist.", "reaction": "7 CH4(g) → (EtCp)* + 9.5 H2(g)", "how_to_read": "A further copy's energy is the mean for those added since the row before. Structures have z from the clean slab's highest atom, and leave out H. Distances between copies leave out H.", "clean_face_in_rev-vdW-DF2": {"sides_Å": [[10.57, 0.0], [-2.11, 10.35]], "repeats_of_its_smallest_cell": 6, "work_function_eV": 5.53, "highest_atoms_Å": "Ir 5.99 0.87 -2.24; Ir 5.99 9.50 -2.24; Ir 3.88 2.59 -2.25; Ir 8.11 7.77 -2.24; Ir -0.35 6.05 -2.25; Ir 1.77 4.32 -2.24; Ir 0.00 8.63 -1.35; Ir 2.11 6.90 -1.35; Ir 0.00 0.00 -1.35; Ir 4.23 5.18 -1.35; Ir 6.34 3.45 -1.35; Ir 8.45 1.72 -1.35; Ir 2.45 9.48 -0.72; Ir 4.57 7.75 -0.72; Ir 2.45 0.85 -0.72; Ir 6.68 6.03 -0.72; Ir 8.79 4.30 -0.72; Ir 0.34 2.57 -0.72; Ir 4.87 1.65 0.00; Ir 6.98 -0.08 0.00; Ir 2.76 3.38 0.00; Ir 6.98 8.55 0.00; Ir -1.47 6.83 0.00; Ir 0.64 5.10 0.00"}, "layers": [{"copies": 1, "per_nm²": 0.9, "each_further_copy_eV": {"rev-vdW-DF2": 4.07, "r²SCAN+rVV10": 4.59, "optB88-vdW": 4.16, "RPBE": 6.5, "range": "2.43 eV, 50% of their mean size (0.52 eV without RPBE)", "signs": "agree"}, "in_rev-vdW-DF2": {"copies_by_their_bonds": {"C to 1 Ir (×5)": 1}, "bonds_to_the_slab_Å": {"C–Ir": "2.16 to 2.23"}, "mean_bader_charge_e": -0.12, "work_function_eV": 4.61, "largest_move_of_a_slab_atom_Å": 0.12, "structure_Å": "C 6.63 3.66 2.69; C 5.49 2.69 3.01; C 5.47 1.43 2.18; C 4.29 0.66 1.87; C 4.66 -0.76 1.57; C 6.13 -0.83 1.88; C 6.62 0.50 2.15"}}, {"copies": 2, "per_nm²": 1.8, "each_further_copy_eV": {"rev-vdW-DF2": 4.34, "r²SCAN+rVV10": 4.88, "optB88-vdW": 4.42, "RPBE": 6.88, "range": "2.54 eV, 50% of their mean size (0.54 eV without RPBE)", "signs": "agree"}, "mean_of_all_copies_eV": {"rev-vdW-DF2": 4.2, "r²SCAN+rVV10": 4.73, "optB88-vdW": 4.29, "RPBE": 6.69}, "in_rev-vdW-DF2": {"copies_by_their_bonds": {"C to 1 Ir (×5)": 2}, "bonds_to_the_slab_Å": {"C–Ir": "2.14 to 2.22"}, "to_the_nearest_other_copy_Å": "4.05", "mean_bader_charge_e": -0.2, "work_function_eV": 3.91, "largest_move_of_a_slab_atom_Å": 0.14, "structure_Å": "C 8.91 -0.44 3.13; C 7.97 0.74 2.95; C 6.71 0.47 2.16; C 6.14 -0.83 1.87; C 4.67 -0.71 1.59; C 4.36 0.73 1.89; C 5.59 1.44 2.13; C 2.59 4.77 3.12; C 1.63 5.94 2.95; C 0.37 5.65 2.16; C -0.19 4.35 1.88; C -1.66 4.46 1.59; C -1.98 5.89 1.89; C -0.76 6.62 2.13"}}, {"copies": 3, "per_nm²": 2.7, "each_further_copy_eV": {"rev-vdW-DF2": 5.05, "r²SCAN+rVV10": 5.61, "optB88-vdW": 5.04, "RPBE": 7.91, "range": "2.87 eV, 49% of their mean size (0.57 eV without RPBE)", "signs": "agree"}, "mean_of_all_copies_eV": {"rev-vdW-DF2": 4.48, "r²SCAN+rVV10": 5.02, "optB88-vdW": 4.54, "RPBE": 7.1}, "in_rev-vdW-DF2": {"copies_by_their_bonds": {"C to 1 Ir (×5)": 2, "C to 1 Ir (×4)": 1}, "bonds_to_the_slab_Å": {"C–Ir": "2.12 to 2.27"}, "to_the_nearest_other_copy_Å": "3.27 to 3.29", "mean_bader_charge_e": -0.22, "work_function_eV": 3.68, "largest_move_of_a_slab_atom_Å": 0.15, "structure_Å": "C 7.54 0.95 4.46; C 7.74 1.07 2.95; C 6.56 0.54 2.17; C 6.20 -0.83 1.87; C 4.74 -0.92 1.53; C 4.23 0.45 1.80; C 5.31 1.33 2.15; C 7.16 4.72 3.30; C 6.61 6.13 3.07; C 7.58 7.13 2.55; C 7.22 8.49 2.26; C 8.38 9.17 1.73; C 9.50 8.19 1.74; C 8.97 6.96 2.29; C 3.38 4.55 4.40; C 3.54 4.70 2.88; C 2.33 4.20 2.14; C 1.95 2.83 1.92; C 0.48 2.75 1.60; C 0.00 4.14 1.83; C 1.11 5.02 2.11"}}, {"copies": 4, "per_nm²": 3.7, "each_further_copy_eV": {"rev-vdW-DF2": 8.03, "r²SCAN+rVV10": 8.8, "optB88-vdW": 8.0, "RPBE": 11.39, "range": "3.39 eV, 37% of their mean size (0.80 eV without RPBE)", "signs": "agree"}, "mean_of_all_copies_eV": {"rev-vdW-DF2": 5.37, "r²SCAN+rVV10": 5.97, "optB88-vdW": 5.4, "RPBE": 8.17}, "in_rev-vdW-DF2": {"copies_by_their_bonds": {"C to 1 Ir (×5)": 2, "C to 1 Ir (×4)": 1, "C to 1 Ir (×3)": 1}, "bonds_to_the_slab_Å": {"C–Ir": "2.10 to 2.35"}, "to_the_nearest_other_copy_Å": "2.92 to 3.32", "mean_bader_charge_e": -0.24, "work_function_eV": 3.59, "largest_move_of_a_slab_atom_Å": 0.3, "structure_Å": "C 6.55 7.20 4.57; C 6.16 7.20 3.09; C 7.29 7.70 2.22; C 7.74 9.08 2.11; C 9.16 9.08 1.92; C 9.66 7.75 2.02; C 8.52 6.87 2.14; C 3.73 3.48 5.52; C 2.54 3.26 4.57; C 2.55 4.18 3.39; C 1.68 5.21 3.15; C 1.94 5.84 1.85; C 3.24 5.25 1.44; C 3.53 4.14 2.30; C 6.42 0.23 4.83; C 7.21 0.16 3.52; C 6.28 0.16 2.32; C 5.69 -1.05 1.80; C 4.27 -0.82 1.43; C 4.02 0.62 1.78; C 5.25 1.22 2.21; C 7.47 3.84 3.53; C 7.35 3.99 2.01; C 8.61 3.62 1.24; C 8.70 2.13 0.94; C 10.10 1.76 1.18; C 10.83 2.87 1.66; C 9.98 4.05 1.71"}}], "denser_layers": "With 5 copies PET-MAD's relaxations left no such layer: two copies came within bonding distance (30 starts); a copy rose out of contact with the slab (2 starts). DFT didn't try that count. Beyond 3 in the cell further copies bind over 3.5 eV more weakly than a lone one in rev-vdW-DF2, so those rows are forced packings. A real layer may saturate well before that.", "whether_the_methods_agree_on_further_copies": {"margin_eV": 0.05, "on_each_member's_sign": {"agree": 4, "disagree": 0}, "on_each_pair's_order": {"agree": 6, "disagree": 0}}, "run_times": ["a search for a fragment's layers with the learned potential PET-MAD (168 atoms): 2,874 s on 16 vCPUs (AMD EPYC).", "anneals by molecular dynamics, and relaxations with a learned potential, and not DFT, 4 runs (88 to 136 atoms): 103 to 132 s each on one shared H100.", "relaxations with a learned potential, and not DFT, 4 runs (88 to 136 atoms): 2 to 3 s each on one shared H100.", "rev-vdW-DF2 relaxation of a slab in our DFT code, 19 runs (72 to 136 atoms): 37 to 550 s each on 16 vCPUs (AMD EPYC).", "rev-vdW-DF2 single point on a slab in our DFT code, with a search for lower electronic states, 6 runs (72 to 136 atoms): 43 to 641 s each on 16 vCPUs (AMD EPYC).", "r²SCAN+rVV10 single point on a slab in our DFT code, with a search for lower electronic states, 5 runs (72 to 136 atoms): 288 to 369 s each on 16 vCPUs (AMD EPYC).", "optB88-vdW single point on a slab in our DFT code, with a search for lower electronic states, 5 runs (72 to 136 atoms): 76 to 98 s each on 16 vCPUs (AMD EPYC).", "RPBE single point on a slab in our DFT code, with a search for lower electronic states, 5 runs (72 to 136 atoms): 53 to 87 s each on 16 vCPUs (AMD EPYC)."]}